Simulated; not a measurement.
{"formula": "Ba2Ag2Te3", "space_group": "C2/m", "property": "refractive index and optical absorption", "method": {"name": "r²SCAN+rVV10 by independent particles, moved to HSE06's gap, without excitons, local fields, phonons or spin–orbit coupling", "program": "dft", "known_error": "In our tests on 54 crystals with direct gaps over 1.2 eV, it missed the refractive index measured below the gap by 3% on average, while Abbe numbers were about a quarter too high, and absorption near the edge was often only half the measured."}, "notes": ["If p, d or f levels of Te form a band edge, spin–orbit coupling mixes them, which can brighten a weak or forbidden transition, though not one that parity forbids, and can shrink the spread between polarisations.", "The onsets share the error of HSE06's gap. In our tests on 80 compounds of Cu or Ag, HSE06 missed the measured gap by 0.35 eV on average, and was usually too narrow.", "Coordinates of k are in the reciprocal axes of the conventional cell.", "The remaining notes are on the crystal's structure and ground state.", "r²SCAN+rVV10 puts Cu's and Ag's filled d levels too high, so such a compound's gap is typically 0.6 to 1.1 eV too narrow, and can close.", "With spin–orbit coupling a gap in r²SCAN+rVV10 is usually too narrow, so it needn't be nearer the real one than the gap without."], "caution": "Some of these results are doubtful; see the notes after them.", "structure": {"cell": {"a": 17.204, "b": 4.632, "c": 13.593, "beta": 121.32}, "sites": [["Ag", "4i", 0.0344, 0, 0.3298], ["Ag", "4i", 0.4115, 0, 0.3265], ["Ba", "4i", 0.2612, 0, 0.6545], ["Ba", "4i", 0.4036, 0, 0.0472], ["Te", "4i", 0.0887, 0, 0.1617], ["Te", "4i", 0.1653, 0, 0.821], ["Te", "4i", 0.3921, 0, 0.5261]], "relaxed_in": "r²SCAN+rVV10", "starting_structure": "a calculated one from the Alexandria database"}, "values": {"refractive_index_at_long_wavelengths": 2.7, "electronic_permittivity": 7.28, "refractive_index_at_589_nm": 3.1, "refractive_index_at_589_nm_by_polarisation": {"at 20° from a": 2.99, "along b": 3.15, "at 51° from c": 3.17}, "birefringence_at_long_wavelengths": 0.112, "birefringence_at_589_nm": 0.176, "abbe_number": null, "onset_of_direct_absorption_at_1_per_μm_eV": 2.17, "onset_above_band_gap_eV": 0.25, "onset_of_direct_absorption_at_10_per_μm_eV": 2.75, "direct_absorption_at_589_nm_per_μm": 0.2, "efficiency_of_an_ideal_solar_cell_0.5_μm_thick_by_direct_absorption_percent": 16.4}, "ground_state": {"method": "r²SCAN+rVV10", "program": "dft", "energy_above_hull_meV_per_atom": 32, "magnetic_order": "none"}, "notes_on_the_results": {"notes": ["Every transition is moved up by 0.39 eV, which makes the least direct gap 2.05 eV, as in HSE06. The band gap in HSE06 is 1.92 eV, and without phonons nothing is absorbed between the two.", "The transition across r²SCAN+rVV10's least direct gap, at a point near k = (0.2, 0, 0.28), is weak: its Kane energy 2|p|²/m is 0.05 eV, as a mean over polarisations. The first transition at that point whose mean Kane energy is 1 eV or more lies 0.57 eV higher.", "Some polarisation reaches 1 per μm at 2.13 eV, and at 2.43 eV all of them do, a spread of 0.30 eV. The first polarisation lies along b and the last along c, 90° apart.", "Up to 9 eV, the mean ε₂, smoothed, has a peak of 10 at 4.5 eV.", "Light of 589 nm lies above the direct gap, so the index there is the real part of a complex one, which we haven't tested and which can change fast with the wavelength. The mean index rises by 0.3993 from 656 to 486 nm, for an Abbe number of 5.3, which doesn't count, since the crystal absorbs at or near those wavelengths.", "Sunlight (AM1.5G) offers 16.6 mA/cm² above the band gap of 1.92 eV, of which a film 500 nm thick on a mirror, with no reflection at its front, absorbs 11.1 by direct transitions. With only the radiative loss of a perfect absorber with that gap, a film's efficiency would be 16.4%.", "Spin–orbit coupling, which is left out, narrows the least direct gap by 0.17 eV, and may move the onsets by as much. The absorption at 589 nm could then be much stronger."]}, "run_times": {"this_property": ["HSE06 single point with band energies (14 atoms, 24 k-points, bands at 2 k-points): 28 s on 32 vCPUs (AMD EPYC).", "r²SCAN+rVV10 single point with independent-particle optics, 2 runs (14 atoms, 36 k-points): 54 s (1 k-point for the optics, 48 empty bands) and 16 min (100 empty bands) on 4 vCPUs (AMD EPYC).", "Together these used 82 vCPU-minutes."]}}